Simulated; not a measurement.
{"material": "amorphous Ti₀.₉Mg₀.₁O₁.₉ on InP", "family": "amorphous insulators on silicon, germanium and other cubic channels", "design": {"channel": "InP", "host": "Ti", "guest": "Mg", "share": 0.1, "nitrogen": 0}, "what": "one cell of amorphous Ti₀.₉Mg₀.₁O₁.₉", "formula": "Mg4Ti33O70", "method": "Quenched from the melt with the learned potential PET-MAD, which also gave the vibrations, and relaxed with its cell in r²SCAN (our DFT code). The gap with vibrations is from one snapshot, so its difference from the gap at rest is noisy. A gap is at Γ. It passes over one filled level for every 20 anions, and up to as many empty ones that are spread over fewer than ten atoms. The number of empty levels that are passed over is 0 in r²SCAN, 0 in HSE06, and in dielectric-dependent PBE0 0 at rest and 1 in the snapshot. So those four gaps may not all end on the same level. With no empty level passed over in each, and the same filled ones, the gaps would be 3.38, 4.58, 5.02 and 4.77 eV. Our DFT code is version 0.2.0, and VASP is version 6.6.1, in our patched build r10. PET-MAD gives forces in two ways, as the gradient of its energy and by a quicker direct prediction, which needn't agree with it. This cell was quenched with the gradient, and the glasses in the method's own check against measurements with the direct forces. The optical permittivity is from r²SCAN in VASP.", "check_against_measurements": {"summary": "This method failed its check, against internal photoemission from one group on 12 channels and photoemission from seven groups on silicon. Between channels, a change in the insulator's conduction edge over the channel's valence edge was 0.68 eV off (root mean square), where 0.5 was allowed and predicting no change gives 0.70. A change of insulator was 0.69 eV off for electrons, against 0.64, and 0.87 for holes, against 0.92. Without silica, both were about twice as far off as predicting no change. Against internal photoemission, the conduction edges of insulators other than silica lay 0.5 eV too low on silicon, on average, and 0.5 eV too high on germanium. Barriers for holes were 0.7 eV too high on average, and Al₂O₃'s and HfO₂'s on silicon 0.9 to 2.3 eV too high. Nine of the alloy channels weren't compared, SiGe among them. The channel's gap, which the barrier for electrons subtracts, is unchecked, as are the density, the permittivity and the bonds.", "properties": {}}, "caveats": ["By our own rule, a cell is partly crystallised if its cations' strongest Bragg peak is over half a perfect crystal's. Glassy ones have 0.15 to 0.4 of it, and some lie between.", "The hybrid's gaps of these glasses can miss those of real films by about 2 eV either way. Silica's is 9.9 eV against a measured 8.9 (Afanas'ev and Stesmans, 2000)."], "quench_ps": 14.7, "partly_crystallised": false, "density_g_cm3": 3.323, "optical_permittivity_zz": 4.619, "gap_ev": {"r2scan": 3.38, "hse06": 4.578, "dielectric_dependent_pbe0": 5.021, "dielectric_dependent_pbe0_with_vibrations": 4.866}, "cations": {"Mg": {"anions_around": 5.0, "median_bond_angstrom": 2.013}, "Ti": {"anions_around": 5.303, "median_bond_angstrom": 1.922}}, "largest_force_left_ev_angstrom": 0.051, "structure_from_learned_potential": {"lattice_angstrom": [[11.227, 0.0, 0.0], [0.0, 11.227, 0.0], [0.0, 0.0, 11.227]], "sites_fractional": [["Ti", 0.3617, 0.6838, 0.1539], ["Mg", 0.2479, 0.1427, 0.0709], ["Ti", 0.9422, 0.599, 0.2966], ["O", 0.8698, 0.2819, 0.0208], ["Ti", 0.4528, 0.3315, 0.0816], ["O", 0.7367, 0.8775, 0.4887], ["Ti", 0.233, 0.843, 0.8508], ["O", 0.2467, 0.8098, 0.1786], ["O", 0.332, 0.077, 0.5378], ["O", 0.96, 0.1609, 0.8155], ["O", 0.0967, 0.6829, 0.283], ["Ti", 0.2009, 0.5897, 0.3707], ["O", 0.205, 0.4637, 0.2585], ["O", 0.1286, 0.8206, 0.9714], ["O", 0.9062, 0.4631, 0.1972], ["O", 0.7937, 0.5126, 0.9604], ["O", 0.3421, 0.4317, 0.9722], ["O", 0.2522, 0.6661, 0.5095], ["Mg", 0.4304, 0.7243, 0.461], ["Ti", 0.8946, 0.2003, 0.666], ["Mg", 0.3927, 0.5888, 0.888], ["Ti", 0.0031, 0.6944, 0.7944], ["O", 0.7364, 0.2474, 0.2099], ["O", 0.6724, 0.4465, 0.6004], ["Ti", 0.6418, 0.8799, 0.6248], ["O", 0.2327, 0.6125, 0.0751], ["O", 0.9646, 0.6518, 0.1117], ["Ti", 0.3035, 0.3322, 0.3295], ["Ti", 0.7592, 0.3771, 0.4757], ["O", 0.446, 0.4415, 0.2117], ["O", 0.4759, 0.0457, 0.8056], ["Ti", 0.5953, 0.5687, 0.6683], ["O", 0.6025, 0.9459, 0.9918], ["O", 0.9908, 0.1607, 0.1723], ["O", 0.8271, 0.5472, 0.4451], ["O", 0.7056, 0.2206, 0.4542], ["Ti", 0.5952, 0.2184, 0.3126], ["O", 0.1598, 0.741, 0.7528], ["Ti", 0.8899, 0.2933, 0.2223], ["Ti", 0.0883, 0.7661, 0.1216], ["O", 0.4764, 0.6323, 0.0397], ["O", 0.5835, 0.401, 0.0091], ["O", 0.082, 0.1562, 0.6287], ["O", 0.0782, 0.4042, 0.0389], ["Ti", 0.9429, 0.508, 0.026], ["Ti", 0.5215, 0.8048, 0.9976], ["O", 0.012, 0.8933, 0.1798], ["O", 0.6633, 0.5653, 0.1638], ["O", 0.6282, 0.17, 0.9066], ["O", 0.5342, 0.2037, 0.1415], ["Ti", 0.3621, 0.3306, 0.8226], ["O", 0.8947, 0.7976, 0.8596], ["O", 0.8487, 0.0133, 0.9826], ["O", 0.0478, 0.5324, 0.4228], ["O", 0.2315, 0.2576, 0.7773], ["O", 0.9017, 0.3591, 0.6013], ["O", 0.7022, 0.9153, 0.7724], ["O", 0.6751, 0.7394, 0.9725], ["O", 0.1138, 0.1319, 0.964], ["O", 0.3728, 0.0129, 0.0578], ["Ti", 0.9881, 0.5007, 0.5764], ["O", 0.2874, 0.2918, 0.1554], ["O", 0.0923, 0.0108, 0.4189], ["Ti", 0.2181, 0.4442, 0.0913], ["Ti", 0.1763, 0.1181, 0.5008], ["Ti", 0.332, 0.9455, 0.2055], ["O", 0.1909, 0.241, 0.3965], ["O", 0.3865, 0.7821, 0.8896], ["O", 0.8633, 0.0769, 0.5685], ["O", 0.8927, 0.3196, 0.3754], ["O", 0.6363, 0.4067, 0.3582], ["O", 0.3754, 0.6408, 0.3083], ["Ti", 0.4644, 0.0078, 0.4797], ["Ti", 0.0263, 0.026, 0.269], ["Ti", 0.2913, 0.5295, 0.6004], ["Ti", 0.7462, 0.6999, 0.4483], ["O", 0.4888, 0.2819, 0.73], ["O", 0.2066, 0.9899, 0.7871], ["O", 0.851, 0.7288, 0.3254], ["O", 0.4567, 0.5967, 0.5908], ["O", 0.0162, 0.5723, 0.8929], ["O", 0.3909, 0.221, 0.9561], ["O", 0.5922, 0.0609, 0.3618], ["O", 0.5692, 0.5691, 0.83], ["O", 0.6797, 0.7049, 0.6192], ["Ti", 0.6456, 0.5604, 0.9924], ["Ti", 0.7616, 0.0505, 0.4466], ["Mg", 0.6952, 0.2647, 0.0358], ["Ti", 0.1309, 0.1324, 0.7942], ["O", 0.132, 0.4839, 0.6365], ["O", 0.4409, 0.249, 0.3622], ["O", 0.7439, 0.217, 0.7134], ["O", 0.4887, 0.8592, 0.5609], ["O", 0.3949, 0.9241, 0.3579], ["O", 0.9389, 0.6324, 0.6582], ["Ti", 0.9469, 0.1439, 0.9916], ["Ti", 0.7682, 0.8832, 0.9156], ["O", 0.6024, 0.0469, 0.5948], ["O", 0.2039, 0.0435, 0.2156], ["Ti", 0.5679, 0.5314, 0.2812], ["O", 0.8657, 0.0372, 0.3306], ["Ti", 0.4973, 0.0787, 0.9559], ["Ti", 0.593, 0.1594, 0.7409], ["O", 0.6016, 0.6661, 0.3879], ["O", 0.4641, 0.8213, 0.1492], ["O", 0.3389, 0.4847, 0.7549], ["O", 0.3001, 0.4484, 0.4599]]}, "structure_after_r2scan": {"lattice_angstrom": [[11.166, 0.133, 0.035], [0.133, 11.138, -0.311], [0.035, -0.311, 11.249]], "sites_fractional": [["Ti", 0.3625, 0.6846, 0.1601], ["Mg", 0.2522, 0.1479, 0.0636], ["Ti", 0.953, 0.6069, 0.2794], ["O", 0.8761, 0.2929, 0.019], ["Ti", 0.4564, 0.3354, 0.0826], ["O", 0.7384, 0.8739, 0.4944], ["Ti", 0.2352, 0.8209, 0.8376], ["O", 0.2492, 0.8173, 0.1552], ["O", 0.3349, 0.0941, 0.544], ["O", 0.9633, 0.1603, 0.8132], ["O", 0.0997, 0.6977, 0.2779], ["Ti", 0.1974, 0.6083, 0.3814], ["O", 0.1975, 0.4718, 0.2635], ["O", 0.1189, 0.7902, 0.9457], ["O", 0.9065, 0.4605, 0.1945], ["O", 0.7943, 0.5077, 0.9532], ["O", 0.3444, 0.4306, 0.9744], ["O", 0.2385, 0.6859, 0.5214], ["Mg", 0.4226, 0.7194, 0.4776], ["Ti", 0.8977, 0.2052, 0.6655], ["Mg", 0.3885, 0.5847, 0.8917], ["Ti", 0.0138, 0.679, 0.8161], ["O", 0.7437, 0.2362, 0.2088], ["O", 0.6472, 0.44, 0.5989], ["Ti", 0.6397, 0.8864, 0.6277], ["O", 0.2326, 0.6123, 0.0779], ["O", 0.9749, 0.6358, 0.1055], ["Ti", 0.3008, 0.3495, 0.339], ["Ti", 0.7537, 0.3774, 0.4838], ["O", 0.4418, 0.4671, 0.208], ["O", 0.4867, 0.0369, 0.8003], ["Ti", 0.5836, 0.5734, 0.6732], ["O", 0.609, 0.9457, 0.9952], ["O", 0.9897, 0.1591, 0.1672], ["O", 0.8134, 0.5485, 0.4783], ["O", 0.7086, 0.2196, 0.4525], ["Ti", 0.5975, 0.2181, 0.3109], ["O", 0.1876, 0.6905, 0.7491], ["Ti", 0.8916, 0.2936, 0.2271], ["Ti", 0.0941, 0.7536, 0.1111], ["O", 0.4761, 0.6353, 0.0394], ["O", 0.5876, 0.4003, 0.0131], ["O", 0.0833, 0.1565, 0.6258], ["O", 0.0882, 0.3875, 0.0369], ["Ti", 0.9397, 0.4781, 0.0214], ["Ti", 0.5191, 0.8084, 0.0057], ["O", 0.0153, 0.8894, 0.1642], ["O", 0.6698, 0.5723, 0.1613], ["O", 0.6349, 0.1664, 0.9082], ["O", 0.539, 0.2087, 0.1418], ["Ti", 0.3581, 0.326, 0.8243], ["O", 0.8921, 0.7794, 0.8766], ["O", 0.8529, 0.0183, 0.9787], ["O", 0.0361, 0.556, 0.4202], ["O", 0.2347, 0.2373, 0.7837], ["O", 0.8933, 0.3643, 0.6046], ["O", 0.7137, 0.9166, 0.7721], ["O", 0.6712, 0.7378, 0.9717], ["O", 0.1177, 0.1156, 0.9574], ["O", 0.3818, 0.012, 0.0529], ["Ti", 0.9758, 0.5071, 0.57], ["O", 0.2952, 0.2974, 0.1592], ["O", 0.1011, 0.0164, 0.4058], ["Ti", 0.2195, 0.443, 0.0981], ["Ti", 0.1807, 0.126, 0.4955], ["Ti", 0.3316, 0.9539, 0.1967], ["O", 0.194, 0.2532, 0.4015], ["O", 0.3873, 0.7812, 0.892], ["O", 0.8658, 0.0794, 0.5653], ["O", 0.8964, 0.3276, 0.3793], ["O", 0.6459, 0.4039, 0.3491], ["O", 0.3541, 0.6669, 0.3187], ["Ti", 0.464, 0.0148, 0.4763], ["Ti", 0.0284, 0.0246, 0.2594], ["Ti", 0.2676, 0.5501, 0.6218], ["Ti", 0.7395, 0.6948, 0.4559], ["O", 0.4904, 0.2791, 0.736], ["O", 0.1952, 0.9619, 0.7698], ["O", 0.8396, 0.7139, 0.3257], ["O", 0.4395, 0.6116, 0.6137], ["O", 0.016, 0.5452, 0.8893], ["O", 0.3953, 0.2194, 0.9578], ["O", 0.5931, 0.0601, 0.3614], ["O", 0.5642, 0.562, 0.8327], ["O", 0.6666, 0.7093, 0.624], ["Ti", 0.6469, 0.5616, 0.9909], ["Ti", 0.7624, 0.0472, 0.4444], ["Mg", 0.701, 0.263, 0.0391], ["Ti", 0.1311, 0.1155, 0.7861], ["O", 0.1246, 0.4726, 0.6217], ["O", 0.4462, 0.2668, 0.3598], ["O", 0.7471, 0.2239, 0.7183], ["O", 0.4859, 0.8693, 0.5517], ["O", 0.3814, 0.9524, 0.3518], ["O", 0.9485, 0.6369, 0.6698], ["Ti", 0.9532, 0.1437, 0.9872], ["Ti", 0.7684, 0.8821, 0.9176], ["O", 0.6086, 0.0524, 0.5944], ["O", 0.1997, 0.0511, 0.2003], ["Ti", 0.5784, 0.5302, 0.2775], ["O", 0.8678, 0.0323, 0.3271], ["Ti", 0.5048, 0.0767, 0.9513], ["Ti", 0.6, 0.1593, 0.7429], ["O", 0.592, 0.659, 0.3956], ["O", 0.4682, 0.8223, 0.1605], ["O", 0.3279, 0.4765, 0.757], ["O", 0.2979, 0.4728, 0.4628]]}, "run_times": ["r²SCAN and HSE06 on the channel's crystal in our DFT code (8 atoms): 28 s on 16 vCPUs (AMD EPYC).", "melt and quench of the insulator on the channel with PET-MAD, 10 runs (245 atoms): 713 to 1,335 s each on 16 vCPUs (AMD EPYC, Intel Xeon).", "r²SCAN relaxation of the stack in our DFT code, 10 runs (245 atoms): 206 to 483 s each on 16 vCPUs (AMD EPYC, Intel Xeon).", "melt, quench and vibrations of the glass with PET-MAD, on its energy's gradient, 6 runs (107 atoms): 3,519 to 4,189 s each on 4 vCPUs (AMD EPYC).", "r²SCAN relaxation of the glass in our DFT code, 6 runs (107 atoms): 261 to 905 s each on 16 vCPUs (AMD EPYC, Intel Xeon).", "levels of the glass in our DFT code, once with HSE06 and twice with dielectric-dependent PBE0, 6 runs (107 atoms): 332 to 819 s each on 16 vCPUs (AMD EPYC, Intel Xeon)."]}